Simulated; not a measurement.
{"formula": "V2Ga", "space_group": "Pnma", "property": "orbital make-up of the electronic states", "method": {"name": "r²SCAN, with Löwdin's projections of the states", "program": "our DFT code", "known_error": "In our tests on 61 crystals, our DFT code and VASP agreed within 0.05 eV on a centre and 1 point on a share nine times in ten, but another choice of orbitals often changes a share by 10 to 60% of itself, and typically moves a centre by 0.1 eV, or by 0.3 for an early metal's d and 0.7 for a metal's p."}, "notes": ["Our DFT code projects the states on free atoms' orbitals, made orthogonal by Löwdin's method, and our own script averages over energy, so counts and shares are approximate.", "A shell's centre is the mean energy of the middle 80% of its filled states, over all its element's atoms, and its marks are the means around their 10% and 90% points. Its count includes its share of the bonds, so a formally empty shell has one too.", "Energies are from the Fermi level, and states are counted down to −17 eV. A shell may have gaps between its marks, so its centre is a mean and needn't be a level. Weight in a distant band can pull a mark far out, and the centre too.", "Densities of states are of both spins, and are converged to about 5%, except beside narrow peaks and in dips. Those at the Fermi level are averaged over about 0.1 eV, so beside a steep edge they take in its tail.", "The rest of the states lies in shells that aren't named, such as most elements' outer s, or in no orbital, as between the atoms. Most metals' empty p shells aren't projected on, so their neighbours' counts and shares take in part of that weight.", "The remaining notes are on the crystal's structure and ground state.", "r²SCAN can give a metal moments that are too large, or that the real one lacks, and can choose the wrong order."], "values": {"filled_shells": {"V 3d": {"electrons_per_atom": 3.9, "centre_eV": -1.55, "lower_mark_eV": -3.7, "upper_mark_eV": -0.5}, "Ga 4s": {"electrons_per_atom": 1.2, "centre_eV": -7.11, "lower_mark_eV": -8.8, "upper_mark_eV": -4.1}, "Ga 4p": {"electrons_per_atom": 2.6, "centre_eV": -2.9, "lower_mark_eV": -5.7, "upper_mark_eV": -1.1}}, "states_at_the_fermi_level_per_eV_per_atom": 0.54, "mean_states_per_eV_per_atom_in_ranges_from_the_fermi_level": {"−1.5 to 0 eV": 1.09, "−0.3 to 0 eV": 0.58, "0 to 0.3 eV": 0.55, "0 to 1.5 eV": 0.75}, "shares_at_the_fermi_level_percent": {"V 3d": 89, "Ga 4p": 6, "Ga 4s": 1, "the rest": 5}, "states_at_the_fermi_level_per_eV_per_atom_of_its_element": {"V 3d": 0.71, "Ga 4s": 0.009, "Ga 4p": 0.097}}, "structure": {"cell": {"a": 5.236, "b": 4.231, "c": 7.592}, "sites": [["V", "4c", 0.0181, 0.25, 0.2408], ["V", "4c", 0.1937, 0.25, 0.905], ["Ga", "4c", 0.2029, 0.25, 0.5755]], "relaxed_in": "r²SCAN", "starting_structure": "a calculated one from the Alexandria database"}, "ground_state": {"method": "r²SCAN", "program": "our DFT code", "energy_above_hull_meV_per_atom": 31, "magnetic_order": "ferrimagnetic"}, "notes_on_the_results": {"notes": ["Within 1.5 eV of the Fermi level the density of states, per eV and atom and averaged over about 0.1 eV, is highest (1.79) at −1.05 eV. It stays above half of that from −1.43 to −0.53 eV. Within 1.5 eV of the Fermi level it is lowest (0.48) at +0.40 eV."]}, "run_times": {"this_property": ["Our DFT code, r²SCAN single point with density of states (12 atoms, 315 k-points, 1,872-point k-mesh for the density of states, spin-polarised): 90 s on 16 vCPUs (Intel Xeon)."]}}